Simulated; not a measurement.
{"formula": "Rb3Tl3CaCl8", "space_group": "R-3m", "property": "electric field gradients and quadrupole couplings", "method": {"name": "r²SCAN+rVV10", "program": "dft", "known_error": "In our tests on 74 crystals, 83 quadrupole couplings of various elements lay typically 10% from the measured ones, and within 25% four times in five, though small ones can be far off."}, "notes": ["The gradients are for atoms at rest. Vzz is the tensor's principal value of largest size. A coupling is the size of eQVzz/h, for the isotope's tabulated quadrupole moment Q (Stone, IAEA, INDC(NDS)-0833, 2021). A site's number counts its element's sites in the structure's order.", "Spin–orbit coupling is left out, which can move the gradients at and beside Tl. In our tests it moved some heavy elements' by next to nothing, and Bi's in Bi₂Se₃ by over half.", "We haven't compared a gradient at Tl with measurement, so the known error doesn't cover it.", "The remaining notes are on the crystal's structure and ground state.", "Without spin–orbit coupling, the gap in r²SCAN+rVV10 of a halide of Tl or Pb is typically about 10% too narrow.", "With spin–orbit coupling a gap in r²SCAN+rVV10 is usually too narrow, so it needn't be nearer the real one than the gap without."], "caution": "Some of these results are doubtful; see the notes after them.", "values": {"sites": {"Rb": {"Vzz_1e21_V_per_m2": 2.79, "asymmetry": 0.88, "isotope": "87Rb", "quadrupole_coupling_size_MHz": 9.0, "highest_NQR_line_MHz": 5.04}, "Tl": {"Vzz_1e21_V_per_m2": 5.56, "asymmetry": 0.5}, "Ca": {"Vzz_1e21_V_per_m2": 0.067, "asymmetry": 0.0, "isotope": "43Ca", "quadrupole_coupling_size_MHz": 0.066, "highest_NQR_line_MHz": 0.014}, "Cl1": {"Vzz_1e21_V_per_m2": 0.36, "asymmetry": 0.0, "Vzz_axis": "along c", "isotope": "35Cl", "quadrupole_coupling_size_MHz": 0.704, "highest_NQR_line_MHz": 0.352}, "Cl2": {"Vzz_1e21_V_per_m2": 0.64, "asymmetry": 0.17, "Vzz_axis": "at 29° to its shortest bond (to Ca)", "isotope": "35Cl", "quadrupole_coupling_size_MHz": 1.27, "highest_NQR_line_MHz": 0.637}}}, "structure": {"cell": {"a": 8.989, "c": 22.517}, "sites": [["Rb", "9d", 0.5, 0, 0.5], ["Tl", "9e", 0.5, 0, 0], ["Ca", "3a", 0, 0, 0], ["Cl", "6c", 0, 0, 0.2513], ["Cl", "18h", 0.1442, 0.8558, 0.0706]], "relaxed_in": "r²SCAN+rVV10", "starting_structure": "a calculated one from the Alexandria database"}, "ground_state": {"method": "r²SCAN+rVV10", "program": "dft", "energy_above_hull_meV_per_atom": 42, "magnetic_order": "none"}, "notes_on_the_results": {"notes": ["By Löwdin's projections, Cl1's p orbital along the axis of Vzz holds 1.88 electrons, and the two across it 1.87 each on average; Cl2's p orbital along the axis of Vzz holds 1.86 electrons, and the two across it 1.87 each on average. These counts move charge from anions to cations, so they compare only between sites with like neighbours, and to about 0.03 electron. In our tests an imbalance of under 0.2 electron followed the gradient poorly.", "Where the asymmetry is near 1, Vzz's sign and axis say little."]}, "run_times": {"this_property": ["r²SCAN+rVV10 single point with electric field gradients (15 atoms, 108 k-points): 7 s on 16 vCPUs (AMD EPYC).", "r²SCAN+rVV10 single point (15 atoms, 108 k-points): 6 s on 16 vCPUs (AMD EPYC).", "Together these used 3.5 vCPU-minutes."]}}